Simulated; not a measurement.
{"formula": "K6AgBr5", "space_group": "C2/m", "property": "relaxed structure and formation energy", "method": {"name": "r²SCAN+rVV10", "program": "dft"}, "notes": ["A learned potential took the relaxation's first steps, and DFT finished it. No distortion of lower symmetry was looked for, except any that an order of spins or orbitals brings, so the crystal may be unstable against one.", "The hull is built from a list of measured and predicted phases of these elements, in the same method. Most of those were relaxed by a learned potential and then loosely by DFT, which in a few left the potential's cell as it was.", "In our tests the cohesive energies of 22 transition metals missed by 0.4 eV per atom on average, and a compound carries its elements' errors in proportion.", "A label such as K1 counts that element's sites, in the structure's order.", "The formation energy is relative to bcc K, fcc Ag and solid Br₂.", "Our list of phases has no other structure of this formula, so none was compared.", "r²SCAN+rVV10 puts Cu's and Ag's filled d levels too high, so such a compound's gap is typically 1 to 2 eV too narrow, and can close."], "structure": {"cell": {"a": 8.071, "b": 13.977, "c": 8.068, "beta": 109.48}, "sites": [["K", "4i", 0.2561, 0, 0.7464], ["K", "8j", 0.245, 0.3296, 0.7463], ["Ag", "2a", 0, 0, 0], ["Br", "2d", 0, 0.5, 0.5], ["Br", "4g", 0, 0.3332, 0], ["Br", "4h", 0, 0.1647, 0.5]], "relaxed_in": "r²SCAN+rVV10", "before_relaxation": {"source": "a calculated one from the Alexandria database", "space_group": "C2/m", "cell": {"a": 8.274, "b": 14.32, "c": 8.271, "beta": 109.52}, "sites": [["K", "4i", 0.2573, 0, 0.7451], ["K", "8j", 0.2443, 0.3289, 0.7459], ["Ag", "2a", 0, 0, 0], ["Br", "2d", 0, 0.5, 0.5], ["Br", "4g", 0, 0.3332, 0], ["Br", "4h", 0, 0.165, 0.5]]}}, "values": {"formation_energy_eV_per_atom": -1.591, "energy_above_hull_meV_per_atom": 59, "cohesive_energy_eV_per_atom": 2.93, "band_gap_eV": 3.06, "gap_is_direct": false, "least_direct_gap_eV": 3.11, "density_g_per_cm3": 2.87, "volume_Å3_per_atom": 35.75, "magnetic_order": "none", "dimensions_of_bonding": 3, "is_polar": false, "nearest_neighbours_Å": {"K–Br": 3.23, "K–Ag": 3.36}, "neighbours": {"K1": "5 Br (1 at 3.23, 2 at 3.28 and 2 at 3.29 Å) and 1 Ag at 3.36 Å", "K2": "5 Br (1 at 3.25, 2 at 3.29 and 2 at 3.30 Å) and 1 Ag at 3.36 Å", "Ag": "6 K at 3.36 Å [octahedron]", "Br1": "6 K (2 at 3.23 and 4 at 3.30 Å)", "Br2": "6 K at 3.29 Å", "Br3": "6 K (2 at 3.25, 2 at 3.28 and 2 at 3.30 Å)"}, "lowest_mixture_of_other_formulas": [{"formula": "KBr", "space_group": "Fm-3m", "share_of_atoms": 0.833, "formation_energy_eV_per_atom": -1.979, "structure_is_from": "the Materials Project"}, {"formula": "Ag", "share_of_atoms": 0.083}, {"formula": "K", "share_of_atoms": 0.083}], "energy_above_that_mixture_meV_per_atom": 59}, "notes_on_the_results": {"notes": ["The relaxed crystal is itself among the listed phases, one from Alexandria.", "No moments survive from a start with parallel spins.", "The band gap is indirect, from the zone-boundary point k = (0, 1, 0.5) to the zone-boundary point k = (0, 0, 0.5). The least direct gap lies at the zone-boundary point k = (0, 0, 0.5). Here k is in the reciprocal axes of the conventional cell."], "on_the_method": {"known_error": "On compounds with a large volume per atom in our tests, it missed measured formation enthalpies by 0.06 eV per atom and volumes by 1.7% on average. Its competing phases and elements may have used any of our builds. Put on one zero, their energies agreed within 0.13 meV per atom in nine of ten, but about one magnetic run in fifty ended in another state."}}, "run_times": {"relaxation_and_ground_state": ["The learned potential PET-MAD, first guess at the structure, which DFT may not use (12 atoms): 16 s on 4 vCPUs (Intel Xeon).", "r²SCAN+rVV10 single point (12 atoms, 3×3×3 k-mesh, spin-polarised): 17 s on 4 vCPUs (Intel Xeon).", "r²SCAN+rVV10 relaxation, 2 runs (12 atoms): 10 s (3×3×3 k-mesh, 5 steps) and 11 s (96 k-points, 2 steps) on 16 vCPUs (Intel Xeon).", "r²SCAN+rVV10 single point with band energies, 2 runs (12 atoms, 3×3×3 k-mesh): 7 s (bands at 76 k-points) and 10 s (bands at 71 k-points) on 16 vCPUs (Intel Xeon).", "Together these used 12 vCPU-minutes."]}}